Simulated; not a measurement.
{"formula": "GeSi", "crystal": "ordered SiGe", "space_group": "F-43m", "property": "how much a point defect lowers the lattice thermal conductivity", "of": {"defect": "N on Ge's site", "site": "4a (0, 0, 0)", "charge": 0, "unpaired_electrons": 1, "guest's_distance_from_that_site_in_r²SCAN_Å": 0.63, "masses_amu": {"N": 14.0, "Ge": 72.6}, "1e20_per_cm3_as_percent_of_the_atoms": 0.21}, "series": ["Defects on Ge's site in ordered SiGe, at a charge of 0, as scatterers of heat", "N on Ge's site in ordered SiGe, at each charge, as a scatterer of heat", "N on Ge's site in different crystals, at a charge of 0, as a scatterer of heat"], "method": {"programs": "VASP 6.6.1 for the forces, phono3py 4.13 for three-phonon scattering and the Boltzmann equation, FourPhonon 1.3 for four-phonon scattering, and our own scripts for the sum over the three lowest branches, isotope scattering (by Tamura's formula), relaxations, force constants and T-matrix", "steps": ["The defect's spin and starting structure were taken from a separate search of ours in VASP, among several structures. By that search's energies in r²SCAN, set against HSE06's band edges, this is its stable charge for Fermi levels from 0 to 0.83 eV above the valence-band top, in a gap of 1.09 eV.", "It was relaxed in r²SCAN in supercells of 64 and 216 sites, and from r²SCAN's structure in HSE06 and in PBEsol in 64, each at that method's own lattice constants, with its spin held. Since one k-point can distort a defect in the small supercell, r²SCAN relaxed it there with 4 symmetric ones, and the force that one alone then leaves was taken out of the other two methods' relaxations. Its distances and stretching constants are given for the large supercell in r²SCAN, and for the small one in the other two. ", "In each of those, force constants were calculated for the guest and its first neighbours, and for any far-moved or spin-bearing atoms and their neighbours, by moves of ±0.02 Å, with symmetry used for equivalent atoms. HSE06 and PBEsol take the change from the small supercell to the large one from r²SCAN. Further out, to about 11 Å, the change in the force constants comes from the defect's strain and the pure crystal's third-order constants.", "Each phonon's rate of scattering is the T-matrix's, which holds to all orders for one defect in an endless crystal (after Mingo and others, 2010). It's averaged over the defect's orientations, multiplied by the concentration, and added to the phonon's other rates. A rate that is given for a frequency is a weighted mean over the phonons within about 12% of it, each scaled to it as the fourth power (or within about 20% and as the square, for the pure crystal's). So near a sharp resonance it can be far from the rate at that very frequency. Mass and bonds interfere, so their separate parts don't add up to the whole. A resonance here is a frequency at which one scattering channel's phase shift rises through an odd multiple of π/2, where that channel scatters as strongly as it can. It may be sharp or very broad, and is counted only if the shift goes on by at least 0.1π before it falls back. The shifts are found with the crystal's spectrum smoothed over about 0.2% of its highest frequency, so a resonance that needs a sharper feature of that spectrum, such as a flat band's edge, isn't counted. In 200 tests on coarser grids of frequencies and wavevectors, 96% gave the same result within 3%. In the others the lowest resonance moved by up to 60%, or was found on only one grid.", "The pure crystal was relaxed in each method, at 0 K and with no thermal expansion. HSE06's was relaxed in r²SCAN with the hybrid's change in the forces and stress added, as found in a supercell of 64 atoms.", "Its harmonic force constants come from moving each atom by ±0.02 Å, in r²SCAN in a supercell of 216 atoms. HSE06's and PBEsol's are those, plus the method's own difference from r²SCAN in 64 atoms. Each supercell has one k-point, away from Γ, and a cutoff of 420 eV. The host's Ge has its d shell in the PAW core. The dipoles' long-range part has VASP's Born charges in PBEsol, and the electronic permittivity in r²SCAN from our DFT code.", "Its third- and fourth-order constants were fitted to the forces in small, randomly shaken supercells, in r²SCAN and in PBEsol. HSE06 has no fit of its own. It takes r²SCAN's, with the third order multiplied by 1.01, the ratio of the two methods' cubic forces in one shaken supercell.", "The conductivity is the lattice's alone, with three-phonon, four-phonon and natural isotope scattering, and is a mean over directions unless one is named. Relaxation times were summed over a mesh of 29,791 wavevectors, except in the three lowest branches, which our own script summed over 6,000 distinct ones that crowd towards Γ. There the three- and four-phonon rates are interpolated, with the three-phonon ones near Γ calculated on meshes two and four times as fine. For longer waves than were calculated, both are taken to fall as the square of the frequency. What the full solution of the Boltzmann equation adds to the relaxation times' result was taken from a mesh of 9,261 wavevectors, and the tunnelling between branches was added."], "known_error": "This method missed our pass mark against measurements at 300 K. For 11 impurities that give few free carriers, r²SCAN's added thermal resistivity is typically off by a factor of 1.6, either way, where the mark was 1.5. The worst three are off by 2.5 to 3, and the conductivity itself typically by 22%. Of 21 pairs of their samples that differ clearly, 15 are in the right order. A twelfth impurity gave no result. The change in the force constants is cut off beyond the nearest atoms, in every method alike. Against r²SCAN's own forces for a frozen sound wave, on ten dopants, that put the bonds' part of the scattering off by about 10% in the middle of the acoustic band, and by a typical factor of 1.5 (2.7 at worst) at the lowest frequencies tested, either way. Against published calculations of 12 defects, r²SCAN's added resistivity is within 40% for nine. For three shallow dopants it's about two to four times smaller than theirs, which we haven't explained."}, "results": {"r²SCAN": {"mean_conductivity_at_300_K_W_per_m_K": {"pure": 128, "1e17 per cm³": 128, "1e18 per cm³": 124, "1e19 per cm³": 101, "1e20 per cm³": 48.7, "1e21 per cm³": 18.1}, "defects_per_cm3_that_lower_it_by": {"a tenth": 4e+18, "half": 5.1e+19}, "with_1e20_defects_per_cm3": {"fall_at_300_K_percent": 62, "added_thermal_resistivity_at_300_K_m_K_per_kW": 13, "conductivity_at_300_K_with_part_of_the_scattering_W_per_m_K": {"the change of mass alone": 86.4, "the change of the bonds alone": 48.0}, "other_conductivities_W_per_m_K": {"at 200 K": {"pure": 194, "with_defects": 68.4}, "at 400 K": {"pure": 95.0, "with_defects": 39.6}, "at 600 K": {"pure": 61.1, "with_defects": 29.9}, "with boundaries that limit free paths to 20 nm, at 300 K": {"pure": 10.5, "with_defects": 7.17}, "with boundaries that limit free paths to 100 nm, at 300 K": {"pure": 29.5, "with_defects": 14.0}, "with boundaries that limit free paths to 1000 nm, at 300 K": {"pure": 73.1, "with_defects": 25.8}}, "below_which_half_of_the_heat_is_carried_by_relaxation_times_at_300_K": {"frequency_THz": {"pure": 2.1}, "free_path_nm": {"pure": 780}}, "mean_scattering_rates_of_phonons_at_300_K_per_ns": {"0.5 THz": {"by_the_defects": 0.031, "by_their_mass_alone": 0.0062, "by_their_bonds_alone": 0.025, "in_the_pure_crystal": 0.74}, "1 THz": {"by_the_defects": 0.52, "by_their_mass_alone": 0.098, "by_their_bonds_alone": 0.46, "in_the_pure_crystal": 1.9}, "1.5 THz": {"by_the_defects": 3.2, "by_their_mass_alone": 0.5, "by_their_bonds_alone": 3.3, "in_the_pure_crystal": 2.6}, "2 THz": {"by_the_defects": 17, "by_their_mass_alone": 1.7, "by_their_bonds_alone": 21, "in_the_pure_crystal": 4.0}, "3 THz": {"by_the_defects": 62, "by_their_mass_alone": 14, "by_their_bonds_alone": 66, "in_the_pure_crystal": 22}, "4 THz": {"by_the_defects": 110, "by_their_mass_alone": 55, "by_their_bonds_alone": 96, "in_the_pure_crystal": 33}}}, "lowest_resonance": "none up to 4.8 THz, below which over 90% of the pure crystal's heat is carried", "the_guest's_neighbours": [{"to": "3 Si", "distance_Å": 1.84, "stretching_constant_eV_per_Å2": 8.1}, {"to": "1 Si", "distance_Å": 3.19, "stretching_constant_eV_per_Å2": 0.1}], "Ge's_neighbours_in_the_pure_crystal": [{"to": "4 Si", "distance_Å": 2.4, "stretching_constant_eV_per_Å2": 7.3}], "principal_stiffnesses_against_moving_that_atom_alone_eV_per_Å2": {"N": [5.0, 17.4, 17.4], "Ge in the pure crystal": [12.7, 12.7, 12.7]}}, "HSE06": {"mean_conductivity_at_300_K_W_per_m_K": {"pure": 133, "1e17 per cm³": 133, "1e18 per cm³": 129, "1e19 per cm³": 105, "1e20 per cm³": 50.4, "1e21 per cm³": 19.1}, "defects_per_cm3_that_lower_it_by": {"a tenth": 3.7e+18, "half": 4.9e+19}, "with_1e20_defects_per_cm3": {"fall_at_300_K_percent": 62, "added_thermal_resistivity_at_300_K_m_K_per_kW": 12, "conductivity_at_300_K_with_part_of_the_scattering_W_per_m_K": {"the change of mass alone": 89.9, "the change of the bonds alone": 50.0}, "other_conductivities_W_per_m_K": {"at 200 K": {"pure": 203, "with_defects": 71.5}, "at 400 K": {"pure": 99.5, "with_defects": 40.8}, "at 600 K": {"pure": 64.4, "with_defects": 30.8}, "with boundaries that limit free paths to 20 nm, at 300 K": {"pure": 10.7, "with_defects": 7.27}, "with boundaries that limit free paths to 100 nm, at 300 K": {"pure": 30.5, "with_defects": 14.0}, "with boundaries that limit free paths to 1000 nm, at 300 K": {"pure": 75.5, "with_defects": 25.7}}, "below_which_half_of_the_heat_is_carried_by_relaxation_times_at_300_K": {"frequency_THz": {"pure": 2.2}, "free_path_nm": {"pure": 810}}, "mean_scattering_rates_of_phonons_at_300_K_per_ns": {"0.5 THz": {"by_the_defects": 0.03, "by_their_mass_alone": 0.006, "by_their_bonds_alone": 0.025, "in_the_pure_crystal": 0.68}, "1 THz": {"by_the_defects": 0.51, "by_their_mass_alone": 0.095, "by_their_bonds_alone": 0.46, "in_the_pure_crystal": 1.9}, "1.5 THz": {"by_the_defects": 3.2, "by_their_mass_alone": 0.48, "by_their_bonds_alone": 3.2, "in_the_pure_crystal": 2.6}, "2 THz": {"by_the_defects": 17, "by_their_mass_alone": 1.6, "by_their_bonds_alone": 21, "in_the_pure_crystal": 3.8}, "3 THz": {"by_the_defects": 64, "by_their_mass_alone": 13, "by_their_bonds_alone": 68, "in_the_pure_crystal": 22}, "4 THz": {"by_the_defects": 110, "by_their_mass_alone": 55, "by_their_bonds_alone": 100, "in_the_pure_crystal": 30}}}, "lowest_resonance": {"frequency_THz": 4.8}, "the_guest's_neighbours": [{"to": "3 Si", "distance_Å": 1.84, "stretching_constant_eV_per_Å2": 8.3}, {"to": "1 Si", "distance_Å": 3.19, "stretching_constant_eV_per_Å2": -0.1}], "Ge's_neighbours_in_the_pure_crystal": [{"to": "4 Si", "distance_Å": 2.4, "stretching_constant_eV_per_Å2": 7.7}], "principal_stiffnesses_against_moving_that_atom_alone_eV_per_Å2": {"N": [5.3, 18.5, 18.5], "Ge in the pure crystal": [13.1, 13.1, 13.1]}}, "PBEsol": {"mean_conductivity_at_300_K_W_per_m_K": {"pure": 107, "1e17 per cm³": 107, "1e18 per cm³": 104, "1e19 per cm³": 82.3, "1e20 per cm³": 39.5, "1e21 per cm³": 15.0}, "defects_per_cm3_that_lower_it_by": {"a tenth": 3.3e+18, "half": 4.5e+19}, "with_1e20_defects_per_cm3": {"fall_at_300_K_percent": 63, "added_thermal_resistivity_at_300_K_m_K_per_kW": 16, "conductivity_at_300_K_with_part_of_the_scattering_W_per_m_K": {"the change of mass alone": 75.4, "the change of the bonds alone": 39.2}, "other_conductivities_W_per_m_K": {"at 200 K": {"pure": 168, "with_defects": 55.6}, "at 400 K": {"pure": 77.5, "with_defects": 31.8}, "at 600 K": {"pure": 48.1, "with_defects": 23.7}, "with boundaries that limit free paths to 20 nm, at 300 K": {"pure": 9.7, "with_defects": 6.46}, "with boundaries that limit free paths to 100 nm, at 300 K": {"pure": 26.1, "with_defects": 11.8}, "with boundaries that limit free paths to 1000 nm, at 300 K": {"pure": 61.0, "with_defects": 20.4}}, "below_which_half_of_the_heat_is_carried_by_relaxation_times_at_300_K": {"frequency_THz": {"pure": 1.9}, "free_path_nm": {"pure": 840}}, "mean_scattering_rates_of_phonons_at_300_K_per_ns": {"0.5 THz": {"by_the_defects": 0.055, "by_their_mass_alone": 0.0076, "by_their_bonds_alone": 0.049, "in_the_pure_crystal": 0.9}, "1 THz": {"by_the_defects": 1.0, "by_their_mass_alone": 0.12, "by_their_bonds_alone": 0.97, "in_the_pure_crystal": 2.1}, "1.5 THz": {"by_the_defects": 7.2, "by_their_mass_alone": 0.63, "by_their_bonds_alone": 8.2, "in_the_pure_crystal": 2.7}, "2 THz": {"by_the_defects": 54, "by_their_mass_alone": 2.4, "by_their_bonds_alone": 69, "in_the_pure_crystal": 7.5}, "3 THz": {"by_the_defects": 95, "by_their_mass_alone": 25, "by_their_bonds_alone": 91, "in_the_pure_crystal": 34}, "4 THz": {"by_the_defects": 97, "by_their_mass_alone": 59, "by_their_bonds_alone": 84, "in_the_pure_crystal": 35}}}, "lowest_resonance": {"frequency_THz": 4.4}, "the_guest's_neighbours": [{"to": "3 Si", "distance_Å": 1.85, "stretching_constant_eV_per_Å2": 7.9}, {"to": "1 Si", "distance_Å": 3.11, "stretching_constant_eV_per_Å2": -0.2}], "Ge's_neighbours_in_the_pure_crystal": [{"to": "4 Si", "distance_Å": 2.41, "stretching_constant_eV_per_Å2": 7.2}], "principal_stiffnesses_against_moving_that_atom_alone_eV_per_Å2": {"N": [3.6, 16.9, 16.9], "Ge in the pure crystal": [12.0, 12.0, 12.0]}}}, "agreement": "At 300 K, 1e20 of these defects per cm³ lower the mean conductivity by 62% in r²SCAN, 62% in HSE06 and 63% in PBEsol. So the methods roughly agree on the added resistivity, whose largest value is 1.30 times the smallest. Beside that of the Ge that it replaces, the guest's mean stiffness is 4% higher in r²SCAN, 8% higher in HSE06 and 4% higher in PBEsol. In every method the change of the bonds alone scatters more than that of mass. The lowest resonance is at 4.8 THz in HSE06 and 4.4 THz in PBEsol, but r²SCAN has none in the range that was searched.", "structure": {"host": {"cell_in_Å": {"r²SCAN": {"a": 5.553}, "HSE06": {"a": 5.546}, "PBEsol": {"a": 5.56}}, "sites_in_r²SCAN": [["Ge", "4a", 0.0, 0.0, 0.0], ["Si", "4c", 0.25, 0.25, 0.25]], "starting_structure": "a calculated one from the Materials Project"}, "the_guest's_place_in_r²SCAN_as_fractions_of_the_cell": [0.935, 0.065, 0.065], "nearby_atoms_in_r²SCAN_in_Å_from_the_guest_with_x_along_a_and_y_in_the_plane_of_a_and_b": [["N", 0.0, 0.0, 0.0], ["Si", 1.37, 0.87, 0.87], ["Si", -0.87, 0.87, -1.37], ["Si", -0.87, -1.38, 0.87], ["Si", 1.84, -1.85, -1.84], ["Ge", -2.41, 2.4, -0.32], ["Ge", -2.41, -0.32, 2.41], ["Ge", 0.32, 2.4, 2.41], ["Ge", 3.0, 2.29, -0.37], ["Ge", -2.29, -3.0, -0.37], ["Ge", -2.29, -0.37, -2.99], ["Ge", 0.37, 2.29, -3.0], ["Ge", 2.99, -0.37, 2.29], ["Ge", 0.37, -3.0, 2.29], ["Si", -3.83, 1.05, 1.06], ["Si", -1.06, 3.83, 1.06], ["Si", -1.06, 1.05, 3.83]]}, "notes": {"on all the methods": ["These values are for this defect alone, spread at random, with no clusters or precipitates. The higher concentrations may be far more than the crystal can dissolve.", "Scattering by the defect's spin, or by its hopping between equivalent distortions, is left out.", "In r²SCAN the guest has moved 0.6 Å off the site of the Ge that it replaces, so it isn't a plain substitution.", "Spin–orbit coupling is left out.", "In r²SCAN, the added resistivity at 1e20 per cm³ changes by 1.3% without the finest mesh of wavevectors, by relaxation times.", "In the small supercell, one k-point leaves a force of up to 0.13 eV/Å in r²SCAN on the structure that was relaxed with several. So the defect feels its periodic images strongly there, and the other methods' differences from r²SCAN are less sure.", "The real material's atoms are disordered, which scatters phonons strongly. This ordered model conducts much better, so a defect lowers its conductivity by a larger share.", "The pure crystal's own force constants and scattering rates were calculated once beforehand, in 105 core-hours, which the runs below leave out."]}, "run_times": ["r²SCAN relaxation in VASP, 2 runs (64 to 216 atoms): 803 to 1,338 s each on 32 vCPUs (AMD EPYC, Intel Xeon).", "r²SCAN relaxation in VASP (64 atoms): 94 s on 16 vCPUs (Intel Xeon).", "r²SCAN force constants in VASP, 2 runs (64 atoms): 296 to 1,077 s each on 16 vCPUs (AMD EPYC, Intel Xeon).", "the change in the force constants, and the supercell's stability, 4 runs: 2 to 3 s each on 4 vCPUs (AMD EPYC).", "r²SCAN force constants in VASP, 6 runs (216 atoms): 1,395 to 4,405 s each on 32 vCPUs (AMD EPYC, Intel Xeon).", "the T-matrix, and the Boltzmann equation in phono3py, 3 runs: 354 to 436 s each on 16 vCPUs (AMD EPYC).", "the scattering's phase shifts, for any resonances, 3 runs: 76 to 114 s each on 16 vCPUs (Intel Xeon).", "HSE06 relaxation in VASP (64 atoms): 935 s on 16 vCPUs (AMD EPYC).", "HSE06 single point, with the orbitals' phases, in VASP (64 atoms): 327 s on 16 vCPUs (Intel Xeon).", "HSE06 force constants in VASP, 6 runs (64 atoms): 1,021 to 1,395 s each on 16 vCPUs (AMD EPYC, Intel Xeon).", "PBEsol relaxation in VASP (64 atoms): 133 s on 16 vCPUs (AMD EPYC).", "PBEsol force constants in VASP (64 atoms): 1,135 s on 16 vCPUs (AMD EPYC)."]}